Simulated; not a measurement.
{"formula": "LuZrF7", "space_group": "P2_1", "property": "electric field gradients and quadrupole couplings", "method": {"name": "r²SCAN", "program": "dft", "known_error": "In our tests on 74 crystals, 83 quadrupole couplings of various elements lay typically 10% from the measured ones, and within 25% four times in five, though small ones can be far off."}, "notes": ["The gradients are for atoms at rest. Vzz is the tensor's principal value of largest size. A coupling is the size of eQVzz/h, for the isotope's tabulated quadrupole moment Q (Stone, IAEA, INDC(NDS)-0833, 2021). A site's number counts its element's sites in the structure's order.", "Spin–orbit coupling is left out, which can move the gradients at and beside Lu. In our tests it moved some heavy elements' by next to nothing, and Bi's in Bi₂Se₃ by over half.", "The remaining notes are on the crystal's structure and ground state.", "r²SCAN puts Lu's filled 4f levels above fluorine's 2p band, so a fluoride's gap can be too narrow in r²SCAN. In our tests two Lu fluorides' gaps lay 1.2 to 1.3 eV under those with Y in place of Lu, against 0.2 to 0.3 in HSE06.", "The gap of a halide in r²SCAN is typically 25 to 35% too narrow, by our tests."], "caution": "Some of these results are doubtful; see the notes after them.", "values": {"sites": {"Lu": {"Vzz_1e21_V_per_m2": 10.5, "asymmetry": 0.35, "Vzz_axis": "at 89° to its shortest bond (to F)", "isotope": "175Lu", "quadrupole_coupling_size_MHz": 890, "highest_NQR_line_MHz": 188}, "Zr": {"Vzz_1e21_V_per_m2": -2.39, "asymmetry": 0.94, "isotope": "91Zr", "quadrupole_coupling_size_MHz": 10.2, "highest_NQR_line_MHz": 2.72}, "F1": {"Vzz_1e21_V_per_m2": 6.48, "asymmetry": 0.51}, "F2": {"Vzz_1e21_V_per_m2": 5.51, "asymmetry": 0.42}, "F3": {"Vzz_1e21_V_per_m2": 5.87, "asymmetry": 0.27}, "F4": {"Vzz_1e21_V_per_m2": 5.94, "asymmetry": 0.04}, "F5": {"Vzz_1e21_V_per_m2": 4.92, "asymmetry": 0.22}, "F6": {"Vzz_1e21_V_per_m2": 6.1, "asymmetry": 0.11}, "F7": {"Vzz_1e21_V_per_m2": 6.24, "asymmetry": 0.2}}}, "structure": {"cell": {"a": 5.961, "b": 5.71, "c": 8.135, "beta": 103.2}, "sites": [["Lu", "2a", 0.1502, 0, 0.1864], ["Zr", "2a", 0.3176, 0.9932, 0.7264], ["F", "2a", 0.0317, 0.2875, 0.0157], ["F", "2a", 0.0668, 0.2343, 0.7085], ["F", "2a", 0.1015, 0.7169, 0.711], ["F", "2a", 0.265, -0.0014, 0.4741], ["F", "2a", 0.3647, -0.006, 0.9786], ["F", "2a", 0.4302, 0.2546, 0.2639], ["F", "2a", 0.4267, 0.7329, 0.254]], "relaxed_in": "r²SCAN", "starting_structure": "a calculated one from the Materials Project"}, "ground_state": {"method": "r²SCAN", "program": "dft", "energy_above_hull_meV_per_atom": 18, "magnetic_order": "none"}, "notes_on_the_results": {"notes": ["Where the asymmetry is near 1, Vzz's sign and axis say little.", "The remaining notes are on the crystal's structure and ground state.", "Another structure of this formula, one built by analogy in space group P2_1/c, lies 5 meV per atom below the crystal."]}, "run_times": {"this_property": ["r²SCAN single point with electric field gradients (18 atoms, 160 k-points): 10 s on 16 vCPUs (AMD EPYC)."]}}